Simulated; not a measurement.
{"formula": "TlLaGeS4", "space_group": "P2_1/m", "property": "electric field gradients and quadrupole couplings", "method": {"name": "r²SCAN+rVV10", "program": "dft", "known_error": "In our tests on 74 crystals, 83 quadrupole couplings of various elements lay typically 10% from the measured ones, and within 25% four times in five, though small ones can be far off."}, "notes": ["The gradients are for atoms at rest. Vzz is the tensor's principal value of largest size. A coupling is the size of eQVzz/h, for the isotope's tabulated quadrupole moment Q (Stone, IAEA, INDC(NDS)-0833, 2021). A site's number counts its element's sites in the structure's order.", "Spin–orbit coupling is left out, which can move the gradients at and beside Tl. In our tests it moved some heavy elements' by next to nothing, and Bi's in Bi₂Se₃ by over half.", "We haven't compared a gradient at Tl with measurement, so the known error doesn't cover it.", "The remaining notes are on the crystal's structure and ground state.", "The gap in r²SCAN+rVV10 is typically 20 to 30% too narrow, by our tests."], "caution": "Some of these results are doubtful; see the notes after them.", "structure": {"cell": {"a": 6.663, "b": 6.61, "c": 8.598, "beta": 107.6}, "sites": [["Tl", "2e", 0.2347, 0.25, 0.4331], ["La", "2e", 0.2623, 0.25, 0.9426], ["Ge", "2e", 0.713, 0.25, 0.8089], ["S", "2e", 0.9032, 0.25, 0.0716], ["S", "2e", 0.909, 0.25, 0.6462], ["S", "4f", 0.5054, 0.0092, 0.2285]], "relaxed_in": "r²SCAN+rVV10", "starting_structure": "a calculated one from the Alexandria database"}, "values": {"sites": {"Tl": {"Vzz_1e21_V_per_m2": 5.7, "asymmetry": 0.18}, "La": {"Vzz_1e21_V_per_m2": 8.85, "asymmetry": 0.95, "Vzz_axis": "along b", "isotope": "139La", "quadrupole_coupling_size_MHz": 44.1, "highest_NQR_line_MHz": 8.52}, "Ge": {"Vzz_1e21_V_per_m2": -3.02, "asymmetry": 0.48, "isotope": "73Ge", "quadrupole_coupling_size_MHz": 14.3, "highest_NQR_line_MHz": 2.34}, "S1": {"Vzz_1e21_V_per_m2": 12.7, "asymmetry": 0.13, "isotope": "33S", "quadrupole_coupling_size_MHz": 21.3, "highest_NQR_line_MHz": 10.7}, "S2": {"Vzz_1e21_V_per_m2": 15.0, "asymmetry": 0.04, "isotope": "33S", "quadrupole_coupling_size_MHz": 25.3, "highest_NQR_line_MHz": 12.6}, "S3": {"Vzz_1e21_V_per_m2": 11.6, "asymmetry": 0.03, "isotope": "33S", "quadrupole_coupling_size_MHz": 19.4, "highest_NQR_line_MHz": 9.69}}}, "ground_state": {"method": "r²SCAN+rVV10", "program": "dft", "energy_above_hull_meV_per_atom": 0, "magnetic_order": "none"}, "notes_on_the_results": {"notes": ["Where the asymmetry is near 1, Vzz's sign and axis say little."]}, "run_times": {"this_property": ["r²SCAN+rVV10 single point with electric field gradients (14 atoms, 120 k-points): 13 s on 16 vCPUs (Intel Xeon)."]}}